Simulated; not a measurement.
{"formula": "Ca2PdZn3Ga4", "space_group": "P-4m2", "property": "relaxed structure and formation energy", "method": {"name": "r²SCAN", "program": "dft", "known_error": "On alloys and other crystals with few anions or none in our tests, it missed measured formation enthalpies by 0.05 eV per atom and volumes by 1.5% on average. Its competing phases and elements may have used any of our builds. Put on one zero, their energies agreed within 0.13 meV per atom in nine of ten, but about one magnetic run in fifty ended in another state."}, "notes": ["A learned potential took the relaxation's first steps, and DFT finished it. No distortion of lower symmetry was looked for, except any that an order of spins or orbitals brings, so the crystal may be unstable against one.", "The hull is built from a list of measured and predicted phases of these elements, in the same method. Most of those were relaxed by a learned potential and then loosely by DFT, which in a few left the potential's cell as it was.", "In our tests the cohesive energies of 22 transition metals missed by 0.4 eV per atom on average, and a compound carries its elements' errors in proportion.", "The states at the Fermi level are averaged over about 0.1 eV.", "A label such as Zn1 counts that element's sites, in the structure's order.", "Our list of phases has no other structure of this formula, so none was compared."], "values": {"formation_energy_eV_per_atom": -0.466, "energy_above_hull_meV_per_atom": 45, "cohesive_energy_eV_per_atom": 2.87, "band_gap_eV": 0.0, "states_at_fermi_level_per_eV_per_atom": 0.39, "unenhanced_sommerfeld_coefficient_mJ_per_K2_per_mol_of_atoms": 0.92, "density_g_per_cm3": 5.84, "volume_Å3_per_atom": 18.81, "magnetic_order": "none", "dimensions_of_bonding": 3, "is_polar": false, "nearest_neighbours_Å": {"Zn–Ga": 2.46, "Pd–Ga": 2.52, "Ca–Zn": 3.22}, "neighbours": {"Ca": "6 Zn (4 at 3.22 and 2 at 3.36 Å), 8 Ga (4 at 3.23 and 4 at 3.41 Å) and 2 Pd at 3.36 Å", "Pd": "4 Ga at 2.52 Å, 4 Zn at 2.98 Å and 4 Ca at 3.36 Å [distorted cuboctahedron]", "Zn1": "4 Ga at 2.52 Å, 4 Pd at 2.98 Å and 4 Ca at 3.36 Å [distorted cuboctahedron]", "Zn2": "5 Ga (1 at 2.46 and 4 at 2.56 Å) and 4 Ca at 3.22 Å", "Ga1 and Ga2": "4 Zn at 2.56 Å, 4 Ga at 2.98 Å and 4 Ca at 3.41 Å [distorted cuboctahedron]", "Ga3": "3 Zn (1 at 2.46 and 2 at 2.52 Å), 2 Pd at 2.52 Å and 4 Ca at 3.23 Å"}, "lowest_mixture_of_other_formulas": [{"formula": "CaGa2", "space_group": "P6_3/mmc", "share_of_atoms": 0.6, "formation_energy_eV_per_atom": -0.601, "structure_is_from": "the Materials Project"}, {"formula": "PdZn3", "space_group": "I4/mmm", "share_of_atoms": 0.4, "formation_energy_eV_per_atom": -0.376, "structure_is_from": "the Materials Project"}], "energy_above_that_mixture_meV_per_atom": 45}, "structure": {"cell": {"a": 4.213, "c": 10.596}, "sites": [["Ca", "2g", 0, 0.5, 0.2471], ["Pd", "1a", 0, 0, 0], ["Zn", "1b", 0.5, 0.5, 0], ["Zn", "2g", 0, 0.5, 0.6375], ["Ga", "1c", 0.5, 0.5, 0.5], ["Ga", "1d", 0, 0, 0.5], ["Ga", "2g", 0, 0.5, 0.8701]], "relaxed_in": "r²SCAN", "before_relaxation": {"source": "a calculated one from the Alexandria database", "space_group": "P-4m2", "cell": {"a": 4.297, "c": 10.607}, "sites": [["Ca", "2g", 0, 0.5, 0.2443], ["Pd", "1a", 0, 0, 0], ["Zn", "1b", 0.5, 0.5, 0], ["Zn", "2g", 0, 0.5, 0.6381], ["Ga", "1c", 0.5, 0.5, 0.5], ["Ga", "1d", 0, 0, 0.5], ["Ga", "2g", 0, 0.5, 0.8717]]}}, "notes_on_the_results": {"notes": ["The formation energy is relative to fcc Ca, fcc Pd (ferromagnetic in r²SCAN, unlike the real metal; the moments lower that metal by about 10 meV per Pd atom), hcp Zn and α-Ga.", "No lower state came from starting with parallel spins."]}, "run_times": {"relaxation_and_ground_state": ["The learned potential PET-MAD, first guess at the structure, which DFT may not use (10 atoms): 12 s on 4 vCPUs (Intel Xeon).", "r²SCAN single point, 5 runs (10 atoms): from 15 s (196 k-points, light settings) to 32 s (196 k-points, spin-polarised, light settings) on 4 vCPUs (AMD EPYC), summing to 2.0 min.", "r²SCAN relaxation (10 atoms, 196 k-points, 5 steps): 34 s on 4 vCPUs (AMD EPYC).", "r²SCAN relaxation (10 atoms, 486 k-points, 4 steps): 15 s on 16 vCPUs (AMD EPYC).", "r²SCAN single point with band energies (10 atoms, 256 k-points, bands at 126 k-points): 21 s on 16 vCPUs (AMD EPYC).", "Together these used 21 vCPU-minutes."]}}